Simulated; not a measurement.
{"molecule": "AlMe2(OCH2CF3)", "what": "The cross section and rate for the ionisation of dimethyl(2,2,2-trifluoroethoxo)aluminium by electrons, with its polarisability, in the gas", "formula": "C4H8AlF3O", "ligands": {"Me": "methyl", "OCH2CF3": "2,2,2-trifluoroethoxo"}, "about": "Each species is calculated as one molecule in vacuum, in its lowest form found. Molecules are chosen to fill series, and some have never been made.", "series": ["The ions of MMe2(OCH2CF3), in the gas", "The ions of AlMe2X, in the gas"], "method": {"structure": "The lowest form found of the neutral, a singlet, from starts that the learned potential OrbMol-v2 proposed. It was relaxed in ωB97X-D3(BJ), in PySCF.", "cross_section": "The binary-encounter-Bethe (BEB) model of Kim and Rudd (Phys. Rev. A 50, 3954), a formula with no fitted constant, on the binding and kinetic energies of Hartree–Fock orbitals from PySCF 2.15.1. Those are in def2-TZVP. The level with the largest share (95%) of the orbital that ωB97X-D3(BJ)'s ion lacks is moved to ωB97M-V's vertical ionisation energy, as is any that lies above that, and the others keep Hartree–Fock's energies, which are often too deep. The rates depend strongly on those levels, so they're rougher than the peak. It's the total over all the ions that a collision gives, but leaves out excitation followed by autoionisation. Orbitals of like energies are listed together. Atoms beyond Ne have that basis uncontracted, and SBKJC core potentials, after Huo and Kim (Chem. Phys. Lett. 319, 576). Ionisation from those cores is left out.", "on_G₀W₀'s_levels": "The same sum, on ωB97X-D3(BJ)'s orbitals in that basis, with their binding energies from PySCF's G₀W₀ (density-fitted, by analytic continuation), and with no level moved. Each estimates a band of the photoelectron spectrum, without spin–orbit coupling, though beyond about 20 eV a real band often breaks up into satellites. Levels that DFT puts deeper than 40 eV only keep DFT's energies, and are marked so. A level's make-up is Löwdin's, in the free atoms' orbitals.", "dipole_and_polarisability": "ωB97M-V without its VV10 term, in PySCF, with all electrons in x2c-TZVPPall and diffuse functions. The polarisability is the electronic part alone, from the dipole in small static fields."}, "checks_against_measurements": ["On 13 measured peak cross sections of main-group molecules (etchants, CO2 and halides of Si, Ga, Ge and Sn), BEB on Hartree–Fock's levels is off by a mean of 1.54 Å² (20.6%), and it misses the limits that were set beforehand (20% in values, 50% in their differences, and 85% of those with the right sign). Its mean signed error is -9.8%, and its largest is 3.71 Å². Its differences between related molecules are 38% off, and 10 of the 11 that are clearly not zero have the right sign. On those 13, BEB on G₀W₀'s levels is off by 22.7%, and misses the limits too. On 7 more (alcohols, oxides of nitrogen and C2H2), which are too few to judge, the two are off by 12.5% and 20.6%, or 16.1% and 19.5% with a rough value for SiMe4.", "The rates, and the cross sections away from the peak, aren't checked.", "On 240 measured photoelectron bands up to 20 eV, of 50 small closed-shell molecules with no metal (matched in order), G₀W₀ is off by a mean of 0.24 eV (1.6%) and at most 1.0 eV, which passes the limit of 3% that was set beforehand. On 58 measured first bands of closed shells, many with heavy atoms, G₀W₀ is off by a mean of 0.15 eV (1.3%) and at most 0.5 eV, which passes the limit of 3% that was set beforehand. Radicals' aren't checked.", "On 16 measured polarisabilities (of hydrides, halides, three metallocenes and OsO4), ωB97M-V is off by a mean of 0.31 Å³ (3.6%), which passes the limit of 6% that was set beforehand, as do its trends. It had no case like this one, so this counts as unchecked."], "vertical_ionisation_energy_eV": {"ωB97M-V": 10.06, "PBE0-D3(BJ)": 9.74, "r²SCAN-D4": 9.49, "B2GP-PLYP-D3(BJ)": 10.05, "CCSD(T)": 10.22}, "Hartree–Fock_orbitals_[binding_eV,kinetic_eV,electrons]": [[11.0, 29.4, 2, "moved to the ionisation energy"], [12.6, 38.6, 2], [12.8, 57.9, 2], [13.6, 37.8, 2], [14.7, 25.2, 6], [14.9, 24.4, 2], [16.5, 65.3, 2], [17.0, 49.5, 2], [17.7, 91.2, 2], [17.8, 74.4, 2], [18.2, 87.6, 2], [18.4, 67.5, 2], [19.4, 80.3, 4], [21.3, 60.5, 2], [22.4, 73.8, 4], [24.7, 57.4, 2], [24.9, 41.5, 2], [25.2, 31.7, 2], [28.2, 60.3, 2], [36.7, 68.6, 2], [44.4, 105.2, 4], [46.9, 91.3, 2], [305.7, 435.9, 6], [313.0, 436.5, 2], [559.1, 794.4, 2], [716.7, 1013.4, 6]], "BEB_cross_section_Å²": {"12 eV": 0.27, "15 eV": 1.09, "20 eV": 3.89, "30 eV": 8.98, "50 eV": 13.9, "70 eV": 15.5, "100 eV": 15.8, "200 eV": 13.3, "500 eV": 8.23, "1000 eV": 5.11}, "its_peak": {"eV": 89, "Å²": 15.8}, "BEB_rate_coefficient_for_Maxwellian_electrons_m³_per_s": {"kT = 2 eV": {"value": 1.9e-16, "with_the_methods'_highest_and_lowest_ionisation_energies": [1.8e-16, 2.4e-16]}, "kT = 3 eV": {"value": 1.8e-15, "with_the_methods'_highest_and_lowest_ionisation_energies": [1.8e-15, 2.1e-15]}, "kT = 5 eV": {"value": 1.4e-14, "with_the_methods'_highest_and_lowest_ionisation_energies": [1.4e-14, 1.5e-14]}, "kT = 10 eV": {"value": 8.8e-14, "with_the_methods'_highest_and_lowest_ionisation_energies": [8.7e-14, 9.1e-14]}}, "on_G₀W₀'s_levels": {"G₀W₀_levels_[binding_eV,kinetic_eV,electrons,make-up]": [[10.4, 33.3, 2, "70% C 2p"], [11.4, 59.8, 2, "66% O 2p"], [11.5, 46.9, 2, "51% O 2p, 27% C 2p"], [12.7, 31.5, 2, "55% C 2p"], [14.0, 26.4, 6, "58% C 2p, 37% H 1s"], [14.2, 25.1, 2, "59% C 2p, 35% H 1s"], [14.7, 71.3, 2, "54% F 2p, 22% C 2p"], [15.3, 95.9, 2, "99% F 2p"], [15.6, 83.4, 4, "82% F 2p"], [16.2, 67.6, 2, "54% F 2p"], [16.8, 76.5, 4, "78% F 2p"], [17.1, 49.4, 2, "31% C 2p, 28% F 2p"], [19.0, 55.3, 2, "37% F 2p, 29% C 2p"], [20.3, 74.6, 4, "70% F 2p"], [22.1, 33.7, 4, "50% C 2s, 37% H 1s"], [22.3, 68.2, 2, "44% F 2p"], [24.8, 61.5, 2, "31% C 2s, 20% C 2p"], [31.2, 68.7, 2, "61% O 2s"], [38.3, 105.6, 4, "82% F 2s"], [40.9, 89.6, 2, "68% F 2s, 20% C 2s"], [279.8, 435.5, 6, "99% C 1s", "DFT's"], [286.3, 435.9, 2, "100% C 1s", "DFT's"], [522.7, 793.8, 2, "100% O 1s", "DFT's"], [674.8, 1012.8, 6, "100% F 1s", "DFT's"]], "BEB_cross_section_Å²": {"12 eV": 0.271, "15 eV": 1.48, "20 eV": 4.97, "30 eV": 10.8, "50 eV": 16.2, "70 eV": 17.8, "100 eV": 17.9, "200 eV": 15.0, "500 eV": 9.2, "1000 eV": 5.69}, "its_peak": {"eV": 86, "Å²": 18.0}, "BEB_rate_coefficient_for_Maxwellian_electrons_m³_per_s": {"kT = 2 eV": 2.3e-16, "kT = 3 eV": 2.3e-15, "kT = 5 eV": 1.8e-14, "kT = 10 eV": 1.1e-13}, "agreement": "Its first level, at 10.38 eV, is 3% above ωB97M-V's vertical ionisation energy. Its peak is 14% above that on Hartree–Fock's levels, and its rate at kT = 3 eV is 25% above theirs."}, "in_ωB97M-V": {"dipole_moment_D": 2.02, "mean_polarisability_Å³": 12.1}, "atoms_in_ωB97X-D3(BJ)_Å": "Al 0.000 0.000 0.000; C -0.102 -1.872 -0.497; H -1.126 -2.270 -0.400; H 0.240 -2.044 -1.530; H 0.538 -2.481 0.165; C -0.936 0.827 1.492; H -0.835 1.923 1.523; H -0.546 0.438 2.449; H -2.013 0.588 1.472; F 2.408 1.347 1.281; C 2.728 2.068 0.174; F 3.740 1.425 -0.431; F 3.190 3.261 0.593; C 1.511 2.231 -0.729; O 0.962 0.992 -1.028; H 0.814 2.903 -0.196; H 1.851 2.745 -1.644", "run_times": ["ωB97X-D3(BJ) relaxations of a neutral species, with its vibrations, and its single points in four functionals and with spin–orbit coupling, and its ions at that structure, its Hartree–Fock orbitals and its dipole in small fields, in PySCF (17 atoms): 755 s on 8 vCPUs (Intel Xeon).", "ωB97X-D3(BJ) single points of a neutral and its cation, with the neutral's Hartree–Fock orbitals and G0W0 levels, in PySCF (17 atoms): 151 s on 8 vCPUs (AMD EPYC)."]}